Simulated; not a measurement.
{"formula": "Fe9O10", "space_group": "P-1", "property": "electronic permittivity and Born charges", "method": {"name": "HSE06 perturbation theory, with the ions held, on the structure from r²SCAN+U (U = 2.5 eV on Fe), in its magnetic order", "program": "dft", "known_error": "In our tests of HSE06 on 15 magnetic insulators, beside four in which it gave no value or didn't finish, the electronic permittivity was typically 6% from the measured one, and no crystal's mean error was much over 10%, except in two compounds of Eu, whose values were 20 and 51% too high."}, "notes": ["The indices and the reflectance, at normal incidence, hold well below the gap and above the vibrations, and the polarisability is by Clausius and Mossotti's relation. A single permittivity is a mean over directions, and the single index and the reflectance follow from the mean electronic permittivity. The principal indices are listed lowest first, and the birefringence is their spread.", "Tensors have x along a and y in the plane of a and b, and a Born tensor is that of the atom at its site's listed position, with a row for each direction of the field. An element's sites are numbered in the structure's order.", "The structure's stability wasn't tested in HSE06.", "The remaining notes are on the crystal's structure and ground state.", "In our tests on oxides, the gap in r²SCAN with a U missed measured ones by 0.5 eV on average, and was about as often too wide as too narrow.", "r²SCAN+U can choose the wrong magnetic order, or give one to a crystal that really has none."], "caution": "Some of these results are doubtful; see the notes after them.", "values": {"electronic_permittivity": 5.72, "refractive_index": 2.39, "principal_refractive_indices": [2.226, 2.406, 2.535], "birefringence": 0.308, "reflectance_below_the_gap": 0.168, "electronic_polarisability_Å3_per_formula_unit": 28.9, "electronic_permittivity_tensor": [[6.35, 0.12, 0.18], [0.12, 5.18, 0.39], [0.18, 0.39, 5.65]], "born_charges_e": [{"site": "Fe1", "mean": 1.87, "tensor": [[1.83, 0.94, 0.65], [0.69, 1.9, 0.12], [0.71, 0.09, 1.88]]}, {"site": "Fe2", "mean": 2.41, "tensor": [[2.22, 0.36, 0.08], [0.31, 2.72, -0.1], [0.1, -0.12, 2.29]]}, {"site": "Fe3", "mean": 2.0, "tensor": [[1.77, -0.3, -0.9], [-0.28, 1.94, 0.16], [-0.66, 0.06, 2.28]]}, {"site": "Fe4", "mean": 3.96, "tensor": [[4.4, 0.03, 0.3], [-0.11, 3.35, 0.52], [0.1, 0.61, 4.14]]}, {"site": "Fe5", "mean": 2.42, "tensor": [[2.28, -0.37, 0.14], [-0.36, 2.62, -0.22], [0.14, -0.2, 2.35]]}, {"site": "O1", "mean": -2.13, "tensor": [[-1.96, -0.22, 0.19], [0.24, -2.25, 0.03], [0.03, 0.11, -2.17]]}, {"site": "O2", "mean": -2.27, "tensor": [[-2.07, 0.35, -0.2], [0.01, -2.64, -0.35], [-0.09, -0.13, -2.09]]}, {"site": "O3", "mean": -2.44, "tensor": [[-2.74, 0, 0.28], [-0.17, -2.28, -0.13], [-0.03, -0.17, -2.3]]}, {"site": "O4", "mean": -2.35, "tensor": [[-2.23, -0.14, -0.5], [0.13, -2.09, 0.08], [0.07, -0.13, -2.73]]}, {"site": "O5", "mean": -2.54, "tensor": [[-2.58, -0.18, 0.29], [-0.12, -2.33, -0.05], [0, -0.06, -2.71]]}]}, "structure": {"cell": {"a": 5.263, "b": 6.1, "c": 6.821, "alpha": 103.55, "beta": 97.33, "gamma": 107.57}, "sites": [["Fe", "1a", 0, 0, 0], ["Fe", "2i", 0.1928, 0.8909, 0.3869], ["Fe", "2i", 0.2004, 0.4022, 0.3845], ["Fe", "2i", 0.3705, 0.7906, 0.8011], ["Fe", "2i", 0.4134, 0.3057, 0.8039], ["O", "2i", 0.1101, 0.9481, 0.7036], ["O", "2i", 0.1197, 0.4406, 0.6797], ["O", "2i", 0.3197, 0.329, 0.1122], ["O", "2i", 0.3304, 0.8656, 0.0975], ["O", "2i", 0.4992, 0.2341, 0.4827]], "relaxed_in": "r²SCAN+U (U = 2.5 eV on Fe)", "starting_structure": "a calculated one from the Materials Project"}, "ground_state": {"method": "r²SCAN+U", "program": "dft", "energy_above_hull_meV_per_atom": 42, "magnetic_order": "ferrimagnetic"}, "notes_on_the_results": {"notes": ["Where the gap without exact exchange is narrow or closed, as it is here, HSE06's electronic permittivity can be far off.", "The remaining notes are on the crystal's structure and ground state.", "The lowest calculated mixture of competing phases rests on the fitted energy of Fe, with which that metal's compounds are usually off by 0.1 eV for each of its atoms, and seldom by over 0.3. Alloys and other metal-rich compounds of Fe are left out in r²SCAN+U, and one of them might lower the mixture."]}, "run_times": {"this_property": ["HSE06 single point (19 atoms, 48 k-points, spin-polarised): 19 min on 16 vCPUs (AMD EPYC).", "HSE06 DFPT permittivity and Born charges with their ground state (19 atoms, 48 k-points, spin-polarised): 1.7 h on 32 vCPUs (AMD EPYC).", "Together these used 60 vCPU-hours."]}}